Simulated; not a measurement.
{"formula": "ZnHf3N2", "space_group": "P6_3/mmc", "property": "electric field gradients and quadrupole couplings", "method": {"name": "r²SCAN", "program": "dft", "known_error": "In our tests on 74 crystals, 83 quadrupole couplings of various elements lay typically 10% from the measured ones, and within 25% four times in five, though small ones can be far off."}, "notes": ["The gradients are for atoms at rest. Vzz is the tensor's principal value of largest size. A coupling is the size of eQVzz/h, for the isotope's tabulated quadrupole moment Q (Stone, IAEA, INDC(NDS)-0833, 2021). A site's number counts its element's sites in the structure's order.", "Spin–orbit coupling is left out, which can move the gradients at and beside Hf. In our tests it moved some heavy elements' by next to nothing, and Bi's in Bi₂Se₃ by over half."], "caution": "Some of these results are doubtful; see the notes after them.", "values": {"sites": {"Zn": {"Vzz_1e21_V_per_m2": -10.4, "asymmetry": 0.0, "isotope": "67Zn", "quadrupole_coupling_size_MHz": 30.6, "highest_NQR_line_MHz": 9.19}, "Hf1": {"Vzz_1e21_V_per_m2": null}, "Hf2": {"Vzz_1e21_V_per_m2": 8.87, "asymmetry": 0.0, "isotope": "177Hf", "quadrupole_coupling_size_MHz": 723, "highest_NQR_line_MHz": 155}, "N": {"Vzz_1e21_V_per_m2": -0.24, "asymmetry": 0.0, "Vzz_axis": "along c", "isotope": "14N", "quadrupole_coupling_size_MHz": 0.121, "highest_NQR_line_MHz": 0.09}}}, "structure": {"cell": {"a": 3.212, "c": 19.018}, "sites": [["Zn", "2b", 0, 0, 0.25], ["Hf", "2a", 0, 0, 0], ["Hf", "4f", "1/3", "2/3", 0.135], ["N", "4f", "1/3", "2/3", 0.5686]], "relaxed_in": "r²SCAN", "starting_structure": "a calculated one from the Open Quantum Materials Database"}, "ground_state": {"method": "r²SCAN", "program": "dft", "energy_above_hull_meV_per_atom": 104, "magnetic_order": "none"}, "notes_on_the_results": {"notes": ["In 10²¹ V/m², Vzz comes out as −0.06 (asymmetry 0.00) at Hf1. That isn't given as a value, since it changes much with the k-points.", "At N, a coarser mesh of k-points changes the gradient by 7%.", "By Löwdin's projections, N's p orbital along the axis of Vzz holds 1.42 electrons, and the two across it 1.41 each on average. These counts move charge from anions to cations, so they compare only between sites with like neighbours, and to about 0.03 electron. In our tests an imbalance of under 0.2 electron followed the gradient poorly.", "At Zn and Hf2, a coarser mesh of k-points may change the gradient by up to a quarter, or by 0.04 × 10²¹ V/m² where it is small."]}, "run_times": {"this_property": ["r²SCAN single point with electric field gradients (12 atoms, 1,600 k-points): 17 s on 16 vCPUs (AMD EPYC).", "r²SCAN single point with electric field gradients (12 atoms, 675 k-points): 24 s on 4 vCPUs (AMD EPYC).", "r²SCAN single point (12 atoms, 675 k-points): 30 s on 4 vCPUs (AMD EPYC).", "Together these used 8.1 vCPU-minutes."]}}